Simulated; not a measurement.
{"formula": "Sb2Se3", "space_group": "Pnma", "property": "a dopant's or impurity's charge states, levels and formation energy", "of": {"defect": "Hf on Sb's site", "site": ["Sb", "4c", 0.3552, 0.25, 0.9615]}, "series": ["Guests on Sb's site in Sb2Se3 (Pnma)", "Hf on Sb's site in different crystals"], "results": {"r²SCAN+rVV10": {"method": {"name": "r²SCAN+rVV10 supercell at one k-point, searched from several starting structures in PBEsol, corrected for its size, and set against HSE06's band edges, with the energies of the states that are stable or nearly so from a larger supercell of 120 atoms at four k-points", "program": "VASP 6.6.1 for the supercells and the alignment of the band edges, and our DFT code for the host's permittivities, gap in HSE06 and competing phases, with our own scripts for the search, the relaxations and the size correction", "known_error": "As it's run here, against 33 measured levels of 4d and 5d metals on a site (21 in Si or Ge), this method was 0.18 eV off on average, or 14% of the gap (35% at worst), and mostly too high, where guessing mid-gap is 26% off. Any that it didn't find in the gap (5) count as at its edge. That passed our mark. As it's run here, 16 levels of single donors were 0.12 eV from measured ones on average, or 39% of their mean depth. It gave no value for 4 more, which may be the harder ones. The tests of the method as it's run here weren't blind: the calculation, and our rules for which values count, were refined after results on those cases had been seen, though nothing was fitted to them. With earlier builds and no larger supercell, a blind test missed our pass mark on 20 donors, whose depths were 0.15 eV from measured ones on average (75% of the mean depth). Formation energies were checked only for 8 interstitial 3d metals in Si, and were 0.43 eV (16%) from measured ones on average, and mostly too low.", "formation_energies": "They are VASP's, all shifted by under 0.01 eV, which is our DFT code's difference from it on single points at a charge of +1, each with its own elements. That is because VASP's PAW files here are lighter."}, "values": {"host_band_gap_in_HSE06_eV": 1.41, "stable_charges": [1, -1], "transition_levels": [{"charges": "+1/-1", "above_valence_band_eV": 1.2, "below_conduction_band_eV": 0.21}], "formation_energy_with_fermi_level_at_valence_band_top_eV": {"+1": 0.06, "-1": 2.46}, "formation_energy_with_fermi_level_in_mid_gap_eV": 0.76, "growth_for_these_energies": {"favours_the_defect": "most", "chemical_potentials_from_elements_at_0_K_eV": {"Hf": -3.67, "Sb": 0.0}, "in_equilibrium_with": ["elemental Sb", "solid HfSe₂ from the Materials Project"]}}, "bader_charges": {"method": "Bader's partition of r²SCAN+rVV10's density in our DFT code, on VASP's structures and spins, in units of e. They are usually much smaller than formal charges.", "by_the_cell's_charge": {"+1": {"guest": 2.08, "atom_that_it_replaces": 1.0, "nearest_neighbours": [{"element": "Se", "count": 6, "mean_charge": -0.8, "in_the_perfect_crystal": -0.67}]}, "−1": {"guest": 2.06, "atom_that_it_replaces": 1.0, "nearest_neighbours": [{"element": "Se", "count": 7, "mean_charge": -0.8, "in_the_perfect_crystal": -0.67}]}}}, "second_code": {"method": "Our DFT code repeated the stable states in r²SCAN+rVV10 as single points on VASP's structures and spins, with its own PAW files and its own energies of the elements. It then searched each for a lower electronic state, with the spin free and the atoms held. The structures, the band edges, any change in a larger supercell and any hydrogen-like estimate are taken from the first calculation, so those aren't checked.", "levels_above_valence_band": {"(+1/−1)": {"VASP_eV": 1.2, "dft_eV": 1.22, "difference_as_percent_of_the_gap": 0.9}}, "formation_energy_from_the_elements_in_mid_gap": {"VASP_eV": -2.91, "dft_eV": -2.9, "difference_as_percent": 0.1}, "search_by_charge": {"+1": "It found no state more than 0.05 eV lower.", "−1": "It found no state more than 0.05 eV lower."}}}, "HSE06": {"method": {"name": "HSE06 supercell at one k-point, with the atoms relaxed from where r²SCAN+rVV10 left them after a search in PBEsol, and also from where the other hybrid did, and corrected for its size, with r²SCAN+rVV10's changes of energy in a larger supercell of 120 atoms at four k-points", "program": "Our DFT code, after the semilocal runs in VASP 6.6.1, with our own scripts for the search, the relaxations and the size correction", "known_error": "As it's run here, against 33 measured levels of 4d and 5d metals on a site (21 in Si or Ge), this method was 0.12 eV off on average, or 10% of the gap (32% at worst), and mostly too high, where guessing mid-gap is 26% off. Any that it didn't find in the gap (6) count as at its edge. That passed our mark. As it's run here, 19 levels of single donors were 0.10 eV from measured ones on average, or 32% of their mean depth. It gave no value for 1 more, which may be the harder ones. The tests of the method as it's run here weren't blind: the calculation, and our rules for which values count, were refined after results on those cases had been seen, though nothing was fitted to them. With an earlier build of VASP, no larger supercell and the atoms held, a blind test missed our pass mark on 20 donors, whose depths were 0.13 eV from measured ones on average (59% of the mean depth)."}, "values": {"host_band_gap_eV": 1.44, "stable_charges": [1, -1], "transition_levels": [{"charges": "+1/-1", "above_valence_band_eV": 1.25, "below_conduction_band_eV": 0.2}]}}, "DD-RSH-CAM": {"method": {"name": "DD-RSH-CAM supercell at one k-point, with the atoms relaxed from where r²SCAN+rVV10 left them after a search in PBEsol, and also from where the other hybrid did, and corrected for its size, with r²SCAN+rVV10's changes of energy in a larger supercell of 120 atoms at four k-points", "program": "Our DFT code, after the semilocal runs in VASP 6.6.1, with our own scripts for the search, the relaxations and the size correction", "known_error": "As it's run here, against 31 measured levels of 4d and 5d metals on a site (21 in Si or Ge), this method was 0.17 eV off on average, or 13% of the gap (32% at worst), and mostly too high, where guessing mid-gap is 25% off. Any that it didn't find in the gap (6) count as at its edge. That passed our mark. It gave no value for 2 more. As it's run here, 20 levels of single donors were 0.15 eV from measured ones on average, or 50% of their mean depth, and mostly too deep. The tests of the method as it's run here weren't blind: the calculation, and our rules for which values count, were refined after results on those cases had been seen, though nothing was fitted to them. With an earlier build of VASP, no larger supercell and the atoms held, a blind test missed our pass mark on 17 donors, whose depths were 0.19 eV from measured ones on average (79% of the mean depth)."}, "values": {"host_band_gap_eV": 1.37, "stable_charges": [1, -1], "transition_levels": [{"charges": "+1/-1", "above_valence_band_eV": 1.21, "below_conduction_band_eV": 0.16}]}}}, "agreement": "The functionals r²SCAN+rVV10, HSE06 and DD-RSH-CAM agree that this defect can turn positive (a donor level) or negative (an acceptor level), and that it is stable at a charge of +1 and −1. A level counts here however deep it is, and needn't dope the crystal. The one level that can be compared is (+1/−1): r²SCAN+rVV10, HSE06 and DD-RSH-CAM put it 85%, 87% and 88% of the way up their gaps, and differ by 3% of the gap. These results aren't independent: the hybrids start from r²SCAN+rVV10's structures and spins, or from each other's, and try no other charge, and r²SCAN+rVV10 takes HSE06's band edges.", "formation_energy_from_the_elements_in_mid_gap": {"about": "The guest comes from its element at 0 K, and any atom that it replaces returns to its own, so no compound limits their chemical potentials. The Fermi level is in the middle of HSE06's gap, and each method has its own lowest charge there. The elements have r²SCAN's structures and magnetic orders in each method, but for weak moments and moves worth under 0.05 eV, and any change that r²SCAN found in a larger supercell is added in each, except as the notes on HSE06 say. Unless it's noted otherwise, the r²SCAN and rev-vdW-DF2 values are VASP's, shifted by our DFT code's difference from it on single points in r²SCAN. The HSE06 value comes from the same code and supercells as its levels, with no dispersion forces. The rev-vdW-DF2 value comes from single points in VASP on r²SCAN's structures and spins, at each charge within 0.5 eV of the lowest in r²SCAN. HSE06's and rev-vdW-DF2's formation energies haven't been checked against measurements. HSE06's value rests on elemental Hf, and a hybrid is poorly suited to a metal with partly filled d bands.", "r²SCAN+rVV10": {"program": "VASP, shifted towards our DFT code", "charge": 1, "energy_eV": -2.9}, "HSE06": {"program": "our DFT code", "charge": 1, "energy_eV": -3.05, "by_charge_with_fermi_level_at_valence_band_top_eV": {"+1": -3.77, "−1": -1.28}}, "rev-vdW-DF2": {"program": "VASP, shifted towards our DFT code", "charge": 1, "energy_eV": -2.38}, "agreement": {"on_the_sign": "they agree", "spread_eV": 0.67, "spread_as_percent_of_the_mean_size": 24}}, "explaining_quantities": {"about": "These are for the first supercell, and the charges that came out stable, except those whose energy is only an estimate. Each functional relaxes from the last one's structure, and stops once it's predicted to gain under 8 meV more (16 in r²SCAN, after its first step), so distances may be a few hundredths of an Å off its own minimum, or still the last one's. One k-point can split bonds that should be equal, by as much as 6% for a soft centre in a narrow gap, and so a splitting of that size doesn't show a real distortion. A guest's move off its site may be false too. Orbitals are Kohn–Sham ones at the supercell's one k-point, which misses the band edges, and count from that functional's own valence-band top with no correction for the cell's charge, so they aren't transition levels. The nearest atoms needn't all be bonded.", "host_band_edges_on_r²SCAN+rVV10's_structure_with_the_mean_potentials_aligned": {"r²SCAN+rVV10": {"valence_band_top_eV": 0.0, "conduction_band_bottom_eV": 1.09}, "HSE06": {"valence_band_top_eV": -0.21, "conduction_band_bottom_eV": 1.21}}, "host_static_permittivity_in_r²SCAN_principal_values": [12.8, 101.4, 108.6], "r²SCAN+rVV10": {"moments_and_shares": "within VASP's atomic spheres", "nearest_atoms_of_the_replaced_atom_Å": {"Se": [2.6, 2.8, 2.81, 2.99, 3.01]}, "by_charge": {"+1": {"nearest_atoms_Å": {"Se": [2.63, 2.7, 2.71, 2.72, 2.73, 2.74]}, "guest_off_its_site_Å": 0.17, "largest_move_of_a_host_atom_Å": 0.74, "the_cell's_moment_μB": 0, "highest_filled_orbital": {"eV": -0.12, "percent_on_the_guest": 1}, "lowest_empty_orbital": {"eV": 1.31, "percent_on_the_guest": 6}}, "-1": {"nearest_atoms_Å": {"Se": [2.74, 2.76, 2.77, 2.77, 2.78, 2.8, 2.82]}, "guest_off_its_site_Å": 0.4, "largest_move_of_a_host_atom_Å": 0.55, "the_cell's_moment_μB": 0, "highest_filled_orbital": {"eV": 0.22, "percent_on_the_guest": 2}, "lowest_empty_orbital": {"eV": 1.28, "percent_on_the_guest": 3}}}}, "HSE06": {"moments_and_shares": "Hirshfeld's and Voronoi's, in our DFT code", "nearest_atoms_of_the_replaced_atom_Å": {"Se": [2.58, 2.79, 2.8, 2.97, 2.99]}, "by_charge": {"+1": {"nearest_atoms_Å": {"Se": [2.62, 2.72, 2.72, 2.73, 2.74, 2.74]}, "guest_off_its_site_Å": 0.15, "largest_move_of_a_host_atom_Å": 0.77, "the_cell's_moment_μB": 0, "highest_filled_orbital": {"eV": -0.13, "percent_on_the_guest": 0}, "lowest_empty_orbital": {"eV": 1.75, "percent_on_the_guest": 2}}, "-1": {"nearest_atoms_Å": {"Se": [2.73, 2.75, 2.77, 2.77, 2.78, 2.8, 2.81]}, "guest_off_its_site_Å": 0.42, "largest_move_of_a_host_atom_Å": 0.55, "the_cell's_moment_μB": 0, "highest_filled_orbital": {"eV": 0.22, "percent_on_the_guest": 1}, "lowest_empty_orbital": {"eV": 1.69, "percent_on_the_guest": 1}}}}, "DD-RSH-CAM": {"moments_and_shares": "Hirshfeld's and Voronoi's, in our DFT code", "nearest_atoms_of_the_replaced_atom_Å": {"Se": [2.58, 2.79, 2.8, 2.98, 3.0]}, "by_charge": {"+1": {"nearest_atoms_Å": {"Se": [2.66, 2.72, 2.74, 2.76, 2.76, 2.77]}, "guest_off_its_site_Å": 0.24, "largest_move_of_a_host_atom_Å": 0.6, "the_cell's_moment_μB": 0, "highest_filled_orbital": {"eV": -0.13, "percent_on_the_guest": 1}, "lowest_empty_orbital": {"eV": 1.66, "percent_on_the_guest": 4}}, "-1": {"nearest_atoms_Å": {"Se": [2.74, 2.76, 2.77, 2.77, 2.78, 2.8, 2.82]}, "guest_off_its_site_Å": 0.42, "largest_move_of_a_host_atom_Å": 0.55, "the_cell's_moment_μB": 0, "highest_filled_orbital": {"eV": 0.24, "percent_on_the_guest": 2}, "lowest_empty_orbital": {"eV": 1.6, "percent_on_the_guest": 2}}}}}, "structure": {"host": {"relaxed_in": "r²SCAN+rVV10", "relaxed_by": "our DFT code", "cell": {"a": 12.011, "b": 3.989, "c": 11.609}, "sites": [["Sb", "4c", 0.0304, 0.25, 0.171], ["Sb", "4c", 0.3552, 0.25, 0.9615], ["Se", "4c", 0.0531, 0.25, 0.6286], ["Se", "4c", 0.2104, 0.25, 0.3061], ["Se", "4c", 0.3721, 0.25, 0.5542]], "starting_structure": "a measured one from the Crystallography Open Database"}, "defect_in_r²SCAN+rVV10": {"supercell_vectors_Å": [[0.0, 0.0, -11.609], [0.0, -11.966, 0.0], [-12.011, 0.0, 0.0]], "the_16_nearest_atoms_from_the_guest_by_charge_Å": {"+1": [["Se", 2.35, -0.01, -1.17], ["Se", -0.78, -1.9, -1.75], ["Se", -2.28, 1.29, 0.7], ["Se", 0.95, -1.89, 1.71], ["Se", -0.67, 1.85, -1.89], ["Se", 1.08, 1.84, 1.71], ["Se", -2.68, -2.26, 0.99], ["Sb", 0.02, 3.91, -0.12], ["Sb", 3.39, -1.94, 0.71], ["Sb", -0.02, -4.09, -0.09], ["Sb", 3.52, 1.95, 0.72], ["Sb", 1.34, -2.03, -3.39], ["Sb", 1.47, 1.93, -3.47], ["Se", -1.67, -0.2, 3.98], ["Sb", -3.73, -0.22, 2.29], ["Sb", 2.16, -0.04, 4.2]], "-1": [["Se", -1.98, 1.74, 0.73], ["Se", -0.41, -1.89, -1.98], ["Se", 2.5, 0.01, -1.17], ["Se", -1.99, -1.75, 0.78], ["Se", -0.4, 1.89, -1.99], ["Se", 1.33, -1.88, 1.6], ["Se", 1.35, 1.9, 1.58], ["Sb", -3.38, 0.03, 2.09], ["Sb", 0.38, 3.97, -0.27], ["Sb", 0.38, -3.98, -0.28], ["Se", -1.38, 0.07, 3.92], ["Sb", 3.77, -1.88, 0.57], ["Sb", 3.78, 1.91, 0.54], ["Sb", 1.77, 1.95, -3.53], ["Sb", 1.77, -1.97, -3.52], ["Sb", 2.46, 0.04, 4.09]]}}}, "notes": {"on all the methods": ["Charges from +1 to −1 were calculated, in a supercell of 60 atoms whose images lie 11.6 Å apart. There, at one mean-value k-point, away from Γ, VASP relaxed 62 defect structures with PBEsol, and then, with r²SCAN+rVV10, the best at each charge that the defect held. A relaxation stops, often at its first step in the second functional, once it is predicted to gain under 4 meV more in the first or 8 meV in the second (16 after its first step), and that gain is counted. One that runs out of steps may have up to 50 meV left. The size correction (after Kumagai and Oba) uses a static permittivity of 13 to 109 by axis. Of the structures in PBEsol, 24 began from random distortions on the reported site, at charges of +1 and −1, and six of these came to no usable end. Where PBEsol left other forms near the best there, the lowest few were relaxed in r²SCAN+rVV10 too. Last, one in PBEsol began from the best structure of a nearby charge. That stage, with its finds carried to nearby charges, lowered the first supercell's own state by 0.06 eV at +1. Since the first supercell's size can decide between close structures, three more of them, at a charge of −1, were relaxed in r²SCAN+rVV10 in a larger one too. No clearly lower state came of that. Each of two sites of Sb had its own search through the charges. The numbers here are for the site Sb2, on which the defect costs least in r²SCAN+rVV10, to within 0.05 eV, at a charge of −1.", "The levels on the other site are only for information, and are from r²SCAN+rVV10's energies in the first supercell, counted from HSE06's valence-band top. On Sb1 it costs 0.07 eV more in mid-gap, and has (+1/−1) at 1.10 eV.", "Only the nearest neighbours are listed, so longer bonds may be left out.", "An element's sites are numbered in the order in which the structure lists them.", "Every value leaves out spin–orbit coupling, which in r²SCAN+rVV10 narrows the host's gap by 0.09 eV (8%). It is strong in the 5d shell of Hf, so any level or spin that involves that shell is less sure.", "The host was relaxed with its symmetry kept. On a coarser k-mesh that both codes took, VASP's gap with the supercell's PAW files differs from our DFT code's in HSE06 by −0.030 eV (−2.1%), and in DD-RSH-CAM by −0.054 eV (−4.0%). The conduction-band bottom is set by our DFT code's gap, so depths below it from VASP's cells would change by as much against VASP's own.", "DD-RSH-CAM's share of exact exchange comes from the electronic permittivity in r²SCAN, and wasn't made self-consistent. Fitted to the screening in the random-phase approximation on r²SCAN's bands, its inverse range is 1.19 Å⁻¹.", "The search can still miss a lower structure. In 91 settled defects of a random sample, twelve further random starting structures at each charge that they held lowered the least energy at some Fermi level by over 0.1 eV in 11, in r²SCAN's first supercell. The median of those falls was 0.4 eV (17% of the gap), and the largest 1.9 eV. Counting unstable charges too, 27 of 424 states fell by over 0.1 eV. This record's values include no such further random structures.", "At a charge of +1, the stage with random starts replaced the search's earlier state, for a gain of under 0.5 eV. That earlier state didn't go on to any larger supercell or hybrid, where it could be the lower. ", "To scale any error here, 0.1 eV is 7.1% of this crystal's gap in HSE06. The tests and other runs of ours that the methods' notes cite mostly used earlier builds of the programs."], "on r²SCAN+rVV10": ["Aligned by the mean electrostatic potential, HSE06's valence-band top lies 0.21 eV below r²SCAN+rVV10's, and its conduction-band bottom 0.12 eV above r²SCAN+rVV10's, whose gap is 1.09 eV with the supercell's settings. Unless it is said below, a deep level stays put while those edges move, so its depth changes by that edge's shift.", "With r²SCAN+rVV10, VASP also relaxed the states that are stable or nearly so in a larger supercell, of 120 atoms whose images lie 16.7 Å apart, and corrected them likewise. That changed their energies by −0.04 eV at +1 and +0.22 eV at −1. In that cell they and the perfect crystal were last relaxed with four k-points in place of one, which by itself changed their energies by up to 0.01 eV. The results include those changes, while the structures are the first cell's. Any other charge takes the change of the nearest one that was repeated. Counting from the valence-band top, the first cell alone gave (+1/−1) at 1.07 eV. A still larger cell might move (+1/−1) by up to as much again, either way. For the charge +1 the larger cell seems to have fallen into a lower form. Relaxed again in r²SCAN+rVV10 from HSE06's structure, the first cell reaches a like one, 0.05 eV below its earlier state. So at that charge r²SCAN+rVV10's structure, orbitals and any capture are that form's, as are any single points on it, while its energy is still the larger cell's.", "The level (+1/−1) takes more than one electron at once (negative U), and there the charge 0 lies 0.21 eV higher by a hydrogen-like estimate.", "At a charge of +1, it has 6 Se at 2.63 to 2.74 Å, where Sb had 5 Se at 2.60 to 2.99 Å, and one Se atom has moved 0.7 Å towards the defect's site. At a charge of −1, it has 7 Se at 2.74 to 2.82 Å, where Sb had 5 Se at 2.60 to 2.99 Å, and lies 0.4 Å off the site.", "Where Hf has a partly filled d or f shell, its levels are less sure, since r²SCAN misplaces such a shell.", "The chemical potentials rest on energies at 0 K in r²SCAN+rVV10, by our DFT code, of the elements, the host and any competing phases, each relaxed within its symmetry and searched for lower magnetic states in small cells. Those phases were picked from lists of known and predicted crystals by earlier calculations and learned potentials' estimates, so one may have been missed. Unmeasured cells that seem to be only the host with a little of the guest weren't counted."], "on HSE06": ["Our DFT code then relaxed the perfect cell and three of the defect's structures in HSE06, on the same lattice but without dispersion forces. The perfect cell's atoms moved by up to 0.03 Å, which gained 0.14 eV, and the defect's structures were given the same moves beforehand. The valence-band top and the gap of 1.44 eV are HSE06's by our DFT code for the crystal's own cell, whose atoms were relaxed likewise, but on a k-mesh and with its symmetry kept. That widened the gap by 0.03 eV.", "At each structure's end our DFT code searched for a lower electronic state, with the net spin free. The atoms were held in that search, so it can miss a state that is lower only once they have moved. For the states that count it found none more than 0.03 eV lower.", "At a charge of +1 the defect was also relaxed from the structure and spin that it has in DD-RSH-CAM, which gave no clearly lower state that it holds tightly.", "With r²SCAN+rVV10, VASP also relaxed the states that are stable or nearly so in a larger supercell, of 120 atoms whose images lie 16.7 Å apart, and corrected them likewise. That changed their energies by −0.04 eV at +1 and +0.22 eV at −1. In that cell they and the perfect crystal were last relaxed with four k-points in place of one, which by itself changed their energies by up to 0.01 eV. HSE06 wasn't run in that cell, and its energies at those charges are given the same changes. A still larger cell might move a level by up to as much again, either way. Any other charge takes the change of the nearest one that was repeated. An exception is a charge of +1, where HSE06's energy is changed by +0.01 eV instead. There the larger cell seems to have fallen into a lower form that HSE06's cell already has, and whose gain would otherwise count twice. Relaxed in r²SCAN+rVV10 from HSE06's structure, and corrected likewise, the first cell too ends below its earlier energy, by at least the part that is left out.", "As the Fermi level rises through the gap, the defect's charge goes from +1 to −1. (+1/−1) lies 1.25 eV above the valence-band top and 0.20 eV below the conduction-band bottom. It takes more than one electron at once (negative U), and there the charge 0 lies 0.19 eV higher by a hydrogen-like estimate.", "Counting from the valence-band top, the study from r²SCAN+rVV10's energies, in HSE06's gap of 1.41 eV on r²SCAN's structure, has (+1/−1) at 1.20 eV.", "At a charge of +1, it has 6 Se at 2.62 to 2.74 Å, where Sb had 5 Se at 2.57 to 2.98 Å, and one Se atom has moved 0.8 Å towards the defect's site. At a charge of −1, it has 7 Se at 2.73 to 2.81 Å, where Sb had 5 Se at 2.57 to 2.98 Å, and lies 0.4 Å off the site.", "The defect's own relaxation in HSE06 gained 0.08 eV at +1 and 0.03 eV at −1.", "Where Hf has a partly filled d or f shell, its levels are less sure, since its starting structures and spins come from semilocal functionals, and a hybrid too can misplace such a shell."], "on DD-RSH-CAM": ["Our DFT code then relaxed the perfect cell and three of the defect's structures in DD-RSH-CAM, on the same lattice but without dispersion forces. The perfect cell's atoms moved by up to 0.03 Å, which gained 0.07 eV, and the defect's structures were given the same moves beforehand. The valence-band top and the gap of 1.37 eV are DD-RSH-CAM's by our DFT code for the crystal's own cell, whose atoms were relaxed likewise, but on a k-mesh and with its symmetry kept. That widened the gap by 0.02 eV. DD-RSH-CAM's share of exact exchange falls from 100% at short range to 7% at long range, which is the inverse of the crystal's electronic permittivity, and is half way between at 0.4 Å.", "At each structure's end our DFT code searched for a lower electronic state, with the net spin free. The atoms were held in that search, so it can miss a state that is lower only once they have moved. For the states that count it found none more than 0.03 eV lower.", "At a charge of +1 the defect was also relaxed from the structure and spin that it has in HSE06, which gave no clearly lower state that it holds tightly.", "With r²SCAN+rVV10, VASP also relaxed the states that are stable or nearly so in a larger supercell, of 120 atoms whose images lie 16.7 Å apart, and corrected them likewise. That changed their energies by −0.04 eV at +1 and +0.22 eV at −1. In that cell they and the perfect crystal were last relaxed with four k-points in place of one, which by itself changed their energies by up to 0.01 eV. DD-RSH-CAM wasn't run in that cell, and its energies at those charges are given the same changes. A still larger cell might move a level by up to as much again, either way. Any other charge takes the change of the nearest one that was repeated.", "As the Fermi level rises through the gap, the defect's charge goes from +1 to −1. (+1/−1) lies 1.21 eV above the valence-band top and 0.16 eV below the conduction-band bottom. It takes more than one electron at once (negative U), and there the charge 0 lies 0.16 eV higher by a hydrogen-like estimate.", "Counting from the valence-band top, the study from r²SCAN+rVV10's energies, in HSE06's gap of 1.4 eV, has (+1/−1) at 1.20 eV. That puts (+1/−1) 0.21 eV below HSE06's conduction-band bottom.", "At a charge of +1, it has 6 Se at 2.66 to 2.77 Å, where Sb had 5 Se at 2.57 to 2.98 Å. At a charge of −1, it has 7 Se at 2.74 to 2.82 Å, where Sb had 5 Se at 2.57 to 2.98 Å, and lies 0.4 Å off the site.", "The defect's own relaxation in DD-RSH-CAM gained 0.03 eV at +1 and 0.02 eV at −1.", "Where Hf has a partly filled d or f shell, its levels are less sure, since its starting structures and spins come from semilocal functionals, and a hybrid too can misplace such a shell."]}, "run_times": ["HSE06 single point, with a search for lower states, in our DFT code (60 atoms): 223 s on 8 vCPUs (AMD EPYC).", "HSE06 relaxation, with a search for lower states, in our DFT code, 4 runs (60 atoms): 258 to 1,194 s each on 8 vCPUs (AMD EPYC, Intel Xeon).", "HSE06 band edges of the host in our DFT code (20 atoms): 21 s on 16 vCPUs (AMD EPYC).", "HSE06 relaxation of the host's own cell in our DFT code (20 atoms): 90 s on 8 vCPUs (AMD EPYC).", "HSE06 band edges of the host in our DFT code (20 atoms): 42 s on 8 vCPUs (Intel Xeon).", "DD-RSH-CAM single point, with a search for lower states, in our DFT code (60 atoms): 271 s on 8 vCPUs (AMD EPYC).", "DD-RSH-CAM relaxation, with a search for lower states, in our DFT code, 4 runs (60 atoms): 269 to 1,313 s each on 8 vCPUs (AMD EPYC, Intel Xeon).", "DD-RSH-CAM band edges of the host in our DFT code (20 atoms): 33 s on 16 vCPUs (AMD EPYC).", "DD-RSH-CAM relaxation of the host's own cell in our DFT code (20 atoms): 147 s on 8 vCPUs (AMD EPYC).", "DD-RSH-CAM band edges of the host in our DFT code (20 atoms): 92 s on 8 vCPUs (AMD EPYC).", "HSE06 single point of a reference in our DFT code, 2 runs (2 atoms): 18 to 21 s each on 8 vCPUs (AMD EPYC).", "r²SCAN+rVV10 single point, with a search for lower states, in our DFT code, 3 runs (60 atoms): 70 to 305 s each on 8 vCPUs (AMD EPYC, Intel Xeon).", "r²SCAN+rVV10 single point of a reference in our DFT code, 2 runs (2 atoms): 7 to 10 s each on 8 vCPUs (AMD EPYC)."]}